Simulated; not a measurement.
{"material": "TaAl₃ on CdZnTe₂(001)", "family": "metallic compounds on III–V and II–VI semiconductors", "design": {"semiconductor": "CdZnTe2", "face": "(001)", "contact": "TaAl3"}, "name": "TaAl₃ on CdZnTe₂(001)", "semiconductor": "CdZnTe2", "semiconductor_face": "(001)", "contact": "TaAl3", "contact_structure": "relaxed from COD 4312726", "contact_space_group": "I4/mmm", "spin": "none, so any magnetic order is left out", "terminating_element": null, "segregated_element": null, "method": "Periodic cells of alternating semiconductor and contact, each with two interfaces and its own orientation of the contact, which takes the strain. The learned potential PET-MAD chose each cell's endings and arrangement. Our DFT code then relaxed all but the semiconductor's middle in r²SCAN (PAW, 480 eV). A barrier joins r²SCAN's Fermi level to the bulk's HSE06 band edges through the electrostatic potential in that middle, with spin–orbit coupling in the valence edge. It and the interface energy are means of the cell's two interfaces. The interface energy is against the bulk semiconductor and the strained contact, whose strain energy is the learned potential's, at the chemical potentials given, which are in the middle of any range that is left free, and against the pure element for any added atoms. That with no reservoir has each cell at the potentials that favour it least, of those that the two crystals allow with the difference between the two mixed elements held as given. A relaxation has settled once its forces are under 0.12 eV/Å and the next step promises under 0.03 eV, or once they are under 0.35 eV/Å and two steps have gained under 0.03 eV.", "check_against_measurements": {"summary": "This method failed its comparison with measurements on such contacts. Against 47 published barriers of cleanly laid contacts on III–V crystals, nearly all pure metals and two on an antimony-covered face, it was 0.30 eV off (root mean square), and 0.19 eV too low on average. The difference between two contacts on one crystal was 0.22 eV off, which is worse than the 0.17 eV of predicting none, though the difference between two semiconductors under one metal did beat that. These compounds, the ordered alloys and interface energies are unchecked. So these values are this method's, and aren't known to be a real contact's.", "properties": {}}, "notes": ["with one cell, the barrier is that of the arrangement found, and another search could give a different one", "every interface is clean and at 0 K; the search lets the outer 3 to 4 Å of each crystal mix, which for a reactive metal can take up most or all of the contact, as that may be only 11 Å thick", "the search is short and can miss the lowest arrangement, and the barriers have no image lowering or band bending", "the k-mesh is shifted to leave out the zone's centre, so states at a band's very edge aren't sampled; a negative barrier means that the Fermi level lies in the band, and its size is rough", "VASP supplied the band edges' small steps from the k-mesh to the true extrema, and the spin–orbit shift", "the two mixed elements' chemical potentials differ as the energies of formation of CdTe and ZnTe do, or as nearly as the contact allows", "CdZnTe₂ is an ordered crystal, which stands for the alloy with equal parts", "a parent compound's calculated gap is 0.2 to 0.4 eV too narrow, so this crystal's is probably narrower than the real alloy's", "the comparison with measurements above has no II–VI crystal; in a separate one, electron barriers on ZnS, ZnTe and CdTe were nearly 0.4 eV too low"], "caution": "Some of these results are doubtful; see the notes after them.", "electron_barrier_eV": 0.0, "hole_barrier_eV": 1.48, "hse06_band_gap_eV": 1.48, "interface_energy_J_per_m2": 1.23, "interface_energy_with_no_reservoir_J_per_m2": 1.68, "values_are": "means over the cells", "cells_without_a_result": 0, "barrier_standard_error_eV": 0.18, "barrier_standard_error_is": "from the difference between a cell's two interfaces", "chemical_potentials_against_the_elements_eV": {"Cd": -0.56, "Zn": -0.56, "Te": -0.56, "Ta": -0.74, "Al": -0.25}, "cells": [{"contact_face": "(001)", "contact_strains_percent": [4.2, 4.2], "area_angstrom2": 79.8, "formula": "Al54Cd16Ta15Te36Zn16", "electron_barrier_eV": 0.0, "hole_barrier_eV": 1.48, "interface_energy_J_per_m2": 1.23, "rough_electron_barriers_at_the_semiconductors_upper_and_lower_faces_from_the_field_in_its_middle_eV": [-0.18, 0.18], "k_mesh": [4, 4, 1], "largest_force_eV_per_angstrom": 0.088, "relaxation_settled": true, "thickest_mixed_layer_angstrom": 0.1, "contact_atoms": 69, "contact_atoms_over_3.6_angstrom_from_the_semiconductors": 46, "structure_from_the_learned_potential": {"lattice_angstrom": [[8.936, 0.0, 0.0], [0.0, 8.936, 0.0], [2.237, 0.179, 43.143]], "species": ["Al", "Al", "Al", "Al", "Al", "Ta", "Ta", "Ta", "Ta", "Ta", "Al", "Al", "Al", "Al", "Al", "Al", "Al", "Al", "Al", "Al", "Te", "Te", "Te", "Te", "Cd", "Cd", "Cd", "Cd", "Te", "Te", "Te", "Te", "Zn", "Zn", "Zn", "Zn", "Te", "Te", "Te", "Te", "Cd", "Cd", "Cd", "Cd", "Te", "Te", "Te", "Te", "Zn", "Zn", "Zn", "Zn", "Te", "Te", "Te", "Te", "Cd", "Cd", "Cd", "Cd", "Te", "Te", "Te", "Te", "Zn", "Zn", "Zn", "Zn", "Te", "Te", "Te", "Te", "Cd", "Cd", "Cd", "Cd", "Te", "Te", "Te", "Te", "Zn", "Zn", "Zn", "Te", "Te", "Te", "Te", "Al", "Al", "Al", "Al", "Al", "Al", "Al", "Al", "Al", "Zn", "Ta", "Ta", "Ta", "Ta", "Ta", "Al", "Al", "Al", "Al", "Al", "Al", "Al", "Al", "Al", "Al", "Al", "Al", "Al", "Al", "Al", "Ta", "Ta", "Ta", "Ta", "Ta", "Al", "Al", "Al", "Al", "Al", "Al", "Al", "Al", "Al", "Al", "Al", "Al", "Al", "Al", "Al"], "cartesian_positions_angstrom": [[2.518, 4.586, -17.66], [7.908, 2.801, -17.557], [0.739, 8.139, -17.558], [4.307, 1.042, -17.556], [6.074, 6.376, -17.562], [8.749, 5.486, -17.402], [1.624, 1.882, -17.398], [3.425, 7.297, -17.397], [5.226, 3.688, -17.393], [6.991, 0.123, -17.354], [4.204, 5.424, -15.524], [0.818, 3.73, -15.501], [1.666, 6.295, -15.503], [3.369, 2.875, -15.48], [8.799, 1.016, -15.49], [7.89, 7.252, -15.506], [7.002, 4.58, -15.512], [5.189, 8.179, -15.503], [6.094, 1.924, -15.486], [2.52, 0.121, -15.495], [0.77, 8.032, -13.56], [7.984, 2.828, -13.556], [4.277, 1.108, -13.556], [6.008, 6.33, -13.538], [2.5, 4.498, -13.263], [2.25, 5.782, -10.952], [6.667, 6.573, -10.729], [6.726, 2.266, -9.757], [4.126, 2.279, -9.445], [0.388, 2.23, -9.435], [0.07, 6.682, -9.304], [4.359, 6.74, -9.245], [0.031, 0.086, -7.83], [0.018, 4.392, -7.826], [4.442, 0.133, -7.822], [4.456, 4.429, -7.82], [6.702, 8.936, -6.376], [6.702, 4.468, -6.376], [2.234, 0.0, -6.376], [2.234, 4.468, -6.376], [6.702, 6.702, -4.653], [6.702, 2.234, -4.653], [2.234, 6.702, -4.653], [2.234, 2.234, -4.653], [8.936, 6.702, -2.929], [0.0, 2.234, -2.929], [4.468, 6.702, -2.929], [4.468, 2.234, -2.929], [0.0, 0.0, -1.464], [0.0, 4.468, -1.464], [4.468, 0.0, -1.464], [4.468, 4.468, -1.464], [6.702, 8.936, 0.0], [6.702, 4.468, 0.0], [2.234, 0.0, 0.0], [2.234, 4.468, 0.0], [6.702, 6.702, 1.724], [6.702, 2.234, 1.724], [2.234, 6.702, 1.724], [2.234, 2.234, 1.724], [8.936, 6.702, 3.447], [0.0, 2.234, 3.447], [4.468, 6.702, 3.447], [4.468, 2.234, 3.447], [0.0, 0.0, 4.912], [0.0, 4.468, 4.912], [4.468, 0.0, 4.912], [4.468, 4.468, 4.912], [6.702, 8.936, 6.376], [6.702, 4.468, 6.376], [2.234, 0.0, 6.376], [2.234, 4.468, 6.376], [6.912, 6.711, 8.07], [6.713, 2.227, 8.065], [2.166, 6.716, 8.087], [2.1, 2.225, 8.065], [8.867, 1.888, 9.876], [4.557, 6.904, 9.739], [4.4, 2.235, 9.838], [0.067, 6.789, 10.015], [0.025, 4.332, 10.011], [4.57, 4.593, 10.849], [4.699, 0.061, 11.428], [6.567, 0.855, 13.274], [2.796, 8.34, 13.376], [1.13, 3.152, 13.425], [4.911, 4.786, 13.438], [3.863, 6.591, 15.34], [4.772, 0.334, 15.329], [2.053, 1.22, 15.348], [8.3, 2.126, 15.354], [3.009, 3.872, 15.36], [7.471, 8.222, 15.33], [0.263, 4.865, 15.372], [1.056, 7.385, 15.377], [6.677, 5.684, 15.388], [5.684, 2.956, 15.404], [0.279, 0.332, 17.234], [3.832, 2.07, 17.242], [5.625, 7.459, 17.238], [2.129, 5.674, 17.252], [7.477, 3.874, 17.296], [4.804, 4.754, 17.394], [6.535, 1.188, 17.391], [2.941, 8.35, 17.399], [1.183, 3.017, 17.397], [8.339, 6.566, 17.522], [1.204, 7.465, 19.439], [6.535, 5.658, 19.445], [2.976, 3.88, 19.43], [8.337, 2.092, 19.432], [4.75, 0.3, 19.425], [7.428, 8.367, 19.435], [3.872, 6.564, 19.43], [0.306, 4.759, 19.446], [5.656, 2.978, 19.427], [2.071, 1.206, 19.428], [1.188, 2.98, 21.506], [6.547, 1.197, 21.498], [2.97, 8.347, 21.499], [8.335, 6.564, 21.497], [4.76, 4.768, 21.504], [0.291, 0.307, 21.505], [5.651, 7.455, 21.498], [2.08, 5.665, 21.497], [7.442, 3.877, 21.503], [3.866, 2.089, 21.494], [2.083, 1.191, 23.564], [7.439, 8.351, 23.562], [3.861, 6.57, 23.551], [0.294, 4.771, 23.558], [5.658, 2.969, 23.552], [8.339, 2.095, 23.567], [4.762, 0.305, 23.561], [1.184, 7.452, 23.561], [6.561, 5.674, 23.55], [2.958, 3.87, 23.552]]}, "structure_relaxed_in_r2scan": {"lattice_angstrom": [[8.936, 0.0, 0.0], [0.0, 8.936, 0.0], [2.279, 0.196, 43.129]], "species": ["Al", "Al", "Al", "Al", "Al", "Ta", "Ta", "Ta", "Ta", "Ta", "Al", "Al", "Al", "Al", "Al", "Al", "Al", "Al", "Al", "Al", "Te", "Te", "Te", "Te", "Cd", "Cd", "Cd", "Cd", "Te", "Te", "Te", "Te", "Zn", "Zn", "Zn", "Zn", "Te", "Te", "Te", "Te", "Cd", "Cd", "Cd", "Cd", "Te", "Te", "Te", "Te", "Zn", "Zn", "Zn", "Zn", "Te", "Te", "Te", "Te", "Cd", "Cd", "Cd", "Cd", "Te", "Te", "Te", "Te", "Zn", "Zn", "Zn", "Zn", "Te", "Te", "Te", "Te", "Cd", "Cd", "Cd", "Cd", "Te", "Te", "Te", "Te", "Zn", "Zn", "Zn", "Te", "Te", "Te", "Te", "Al", "Al", "Al", "Al", "Al", "Al", "Al", "Al", "Al", "Zn", "Ta", "Ta", "Ta", "Ta", "Ta", "Al", "Al", "Al", "Al", "Al", "Al", "Al", "Al", "Al", "Al", "Al", "Al", "Al", "Al", "Al", "Ta", "Ta", "Ta", "Ta", "Ta", "Al", "Al", "Al", "Al", "Al", "Al", "Al", "Al", "Al", "Al", "Al", "Al", "Al", "Al", "Al"], "cartesian_positions_angstrom": [[2.485, 4.605, -17.607], [7.851, 2.806, -17.567], [0.735, 8.149, -17.567], [4.277, 1.034, -17.574], [6.063, 6.371, -17.53], [8.73, 5.479, -17.422], [1.596, 1.924, -17.422], [3.404, 7.282, -17.449], [5.161, 3.719, -17.419], [6.976, 0.119, -17.406], [4.21, 5.463, -15.452], [0.762, 3.726, -15.426], [1.64, 6.326, -15.482], [3.348, 2.859, -15.423], [8.752, 1.023, -15.512], [7.878, 7.264, -15.51], [6.956, 4.578, -15.521], [5.185, 8.151, -15.532], [6.046, 1.902, -15.523], [2.504, 0.124, -15.543], [0.752, 8.135, -13.583], [7.819, 2.762, -13.554], [4.289, 0.968, -13.582], [6.13, 6.35, -13.503], [2.497, 4.535, -13.438], [2.27, 5.723, -11.076], [6.71, 6.444, -10.685], [6.734, 2.328, -10.019], [4.142, 2.277, -9.436], [0.382, 2.234, -9.416], [0.144, 6.684, -9.292], [4.348, 6.734, -9.258], [0.017, 0.081, -7.857], [0.014, 4.403, -7.85], [4.455, 0.119, -7.857], [4.458, 4.438, -7.851], [6.702, 8.936, -6.376], [6.702, 4.468, -6.376], [2.234, 0.0, -6.376], [2.234, 4.468, -6.376], [6.702, 6.702, -4.653], [6.702, 2.234, -4.653], [2.234, 6.702, -4.653], [2.234, 2.234, -4.653], [8.936, 6.702, -2.929], [0.0, 2.234, -2.929], [4.468, 6.702, -2.929], [4.468, 2.234, -2.929], [0.0, 0.0, -1.464], [0.0, 4.468, -1.464], [4.468, 0.0, -1.464], [4.468, 4.468, -1.464], [6.702, 8.936, 0.0], [6.702, 4.468, 0.0], [2.234, 0.0, 0.0], [2.234, 4.468, 0.0], [6.702, 6.702, 1.724], [6.702, 2.234, 1.724], [2.234, 6.702, 1.724], [2.234, 2.234, 1.724], [8.936, 6.702, 3.447], [0.0, 2.234, 3.447], [4.468, 6.702, 3.447], [4.468, 2.234, 3.447], [0.0, 0.0, 4.912], [0.0, 4.468, 4.912], [4.468, 0.0, 4.912], [4.468, 4.468, 4.912], [6.702, 8.936, 6.376], [6.702, 4.468, 6.376], [2.234, 0.0, 6.376], [2.234, 4.468, 6.376], [6.86, 6.702, 8.093], [6.675, 2.232, 8.093], [2.104, 6.704, 8.098], [2.099, 2.232, 8.084], [8.856, 1.881, 9.857], [4.485, 6.797, 9.686], [4.379, 2.152, 9.813], [0.012, 6.796, 10.024], [0.044, 4.322, 10.222], [4.616, 4.496, 10.83], [4.752, -0.111, 11.469], [6.526, 0.797, 13.248], [2.708, 8.324, 13.36], [1.132, 3.229, 13.415], [4.981, 4.79, 13.416], [3.868, 6.606, 15.367], [4.79, 0.366, 15.338], [2.062, 1.224, 15.364], [8.286, 2.132, 15.398], [3.026, 3.893, 15.378], [7.476, 8.299, 15.375], [0.276, 4.876, 15.407], [1.08, 7.418, 15.428], [6.673, 5.724, 15.433], [5.722, 2.99, 15.472], [0.308, 0.372, 17.293], [3.832, 2.085, 17.265], [5.617, 7.495, 17.283], [2.137, 5.671, 17.298], [7.507, 3.91, 17.357], [4.813, 4.784, 17.389], [6.556, 1.205, 17.407], [2.944, 8.36, 17.431], [1.2, 3.029, 17.427], [8.352, 6.602, 17.553], [1.214, 7.485, 19.454], [6.549, 5.677, 19.447], [2.996, 3.902, 19.431], [8.355, 2.121, 19.445], [4.756, 0.321, 19.427], [7.437, 8.393, 19.442], [3.881, 6.578, 19.432], [0.315, 4.783, 19.462], [5.674, 3.0, 19.419], [2.081, 1.225, 19.439], [1.202, 2.997, 21.512], [6.565, 1.221, 21.498], [2.98, 8.362, 21.505], [8.346, 6.597, 21.504], [4.766, 4.796, 21.495], [0.303, 0.329, 21.52], [5.663, 7.477, 21.501], [2.087, 5.683, 21.504], [7.454, 3.902, 21.504], [3.88, 2.108, 21.496], [2.104, 1.212, 23.579], [7.449, 8.365, 23.574], [3.877, 6.582, 23.564], [0.299, 4.795, 23.58], [5.666, 3.008, 23.566], [8.348, 2.121, 23.584], [4.776, 0.324, 23.579], [1.196, 7.461, 23.579], [6.566, 5.694, 23.554], [2.974, 3.892, 23.563]]}}], "notes_on_the_results": {"notes": ["in cell 1 the two interfaces together are rich in the semiconductor's anions, as the search could choose among a face's endings and add atoms; a real contact with fewer to draw on could have another barrier", "at electron barriers under 0.16 eV the Fermi level is inside r²SCAN's own conduction band, whose electrons may hold the barrier up", "the search could add or remove atoms at the chemical potentials given, as if from a reservoir, and the interface energy includes what that gained; had the two crystals been their only source, with pure elements left over or the alloy's proportions shifted, the same cells would give 1.68 J/m², or less if those elements reacted in turn", "along (001) this ordered alloy is a stack of pure planes, and the search tried only three of each face's four endings, so which parent compound's layer meets the contact, and a surplus of up to a plane, may come from that limit or from only a slight preference"]}, "run_times": ["structure search with the learned potential PET-MAD, 2 runs (137 to 142 atoms): 620 to 708 s each on 16 vCPUs (AMD EPYC, Intel Xeon).", "r²SCAN relaxation in our DFT code (137 atoms): 242 s on 16 vCPUs (AMD EPYC).", "r²SCAN single point in our DFT code (137 atoms): 1,291 s on 16 vCPUs (AMD EPYC)."]}